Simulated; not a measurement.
{"formula": "TlI", "space_group": "Pm-3m", "property": "the optical frequencies, with the atoms that move in each", "method": {"name": "lattice dynamics at Γ, starting from the crystal as relaxed in HSE06+D3", "program": "our DFT code", "run_in": "HSE06+D3", "as_run": ["Our DFT code calculated the vibrations at Γ by perturbation theory in HSE06+D3, for the relaxed crystal."], "in_general": "The harmonic frequencies at the zone centre of the primitive cell are calculated in the ground state's own method and magnetic order, for a metal or an insulator. They leave out the longitudinal shift, anharmonicity and the rest of the zone, so they can't show that a crystal is stable. Against 15 or more crystals' measurements, r²SCAN's and HSE06's highest frequency was typically 2 or 3% off, more if soft. Our DFT code gives the force constants, or VASP the forces on displaced atoms, from which our own scripts take them. The scripts impose the crystal's symmetry and the acoustic sum rule, and find the modes."}, "notes": ["Our DFT code calculated the vibrations at Γ by perturbation theory in HSE06+D3, for the relaxed crystal."], "values": {"lowest_optical_vibration_at_Γ_in_cm⁻¹": 39, "highest_vibration_at_Γ_without_the_longitudinal_shift_in_cm⁻¹": 39}, "structure": {"cell": {"a": 4.139}, "sites": [["Tl", "1a", 0, 0, 0], ["I", "1b", 0.5, 0.5, 0.5]], "relaxed_in": "HSE06+D3", "starting_structure": "a calculated one from the Materials Project"}, "notes_on_the_results": {"notes": ["Optical vibrations at Γ in cm⁻¹: 39 (×3). Its kinetic energy is 62% I and 38% Tl. In a polar crystal these are the transverse frequencies.", "Each element's frequency in cm⁻¹, if one of its atoms moved in every primitive cell, all in step, with the other atoms held, as a root mean square over sites and directions: Tl 24 and I 31. The root mean square of all the frequencies at Γ, with the three acoustic ones as zero, is 28 cm⁻¹."]}, "run_times": {"this_calculation": ["Our DFT code, HSE06+D3 DFPT Γ-point phonons with their ground state (2 atoms, 256 k-points): 38 s on 16 vCPUs (AMD EPYC)."]}}